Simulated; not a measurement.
{"formula": "Ti5Sn2", "space_group": "C2/m", "property": "Mössbauer parameters", "of": {"nucleus": "119Sn"}, "method": {"name": "r²SCAN", "program": "dft", "known_error": "In our tests its isomer shifts missed 27 measured ones by 0.12 mm/s on average, and its splittings were typically a quarter off, and too large for tin(II)."}, "notes": ["The parameters are for atoms at rest. Velocities are for the γ ray of 23.87 keV. The splitting has the sign of eQVzz, for the excited level's tabulated quadrupole moment Q of −132 mb (Stone, IAEA, INDC(NDS)-0833, 2021).", "The hyperfine field rests on the calculated magnetic order, leaves out its orbital and dipolar parts, and isn't given as a value. At Sb in Pd₂MnSb it was 15% too large (Phys. Rev. C 13, OSTI 7362589).", "The isomer shift is against CaSnO₃ or SnO₂, from the density at the nucleus by a straight line that is fitted to the measured shifts of 27 sites. How well it ranks similar crystals hasn't been tested.", "Spin–orbit coupling is left out, which can move the gradients at and beside Sn. In our tests it moved some heavy elements' by next to nothing, and Bi's in Bi₂Se₃ by over half.", "The gradients are those of the magnetic state, whose order, uneven filling of the orbitals or slight distortion can give a site a gradient or an asymmetry that the structure's symmetry forbids.", "The remaining notes are on the crystal's structure and ground state.", "r²SCAN can give a metal moments that are too large, or that the real one lacks, and can choose the wrong order."], "caution": "The crystal's structure or ground state is in some doubt; see the notes after the results.", "values": {"sites": {"Sn": {"isomer_shift_mm_per_s": 1.59, "quadrupole_splitting_mm_per_s": -0.38, "Vzz_1e21_V_per_m2": 4.34, "asymmetry": 0.51, "Vzz_axis": "at 61° to its shortest bond (to Ti)", "contact_hyperfine_field_T": null}}}, "structure": {"cell": {"a": 9.786, "b": 3.758, "c": 6.989, "beta": 96.17}, "sites": [["Ti", "2a", 0, 0, 0], ["Ti", "4i", 0.1449, 0, 0.4251], ["Ti", "4i", 0.2921, 0, 0.8626], ["Sn", "4i", 0.4217, 0, 0.2772]], "relaxed_in": "r²SCAN", "starting_structure": "a calculated one from the Alexandria database"}, "ground_state": {"method": "r²SCAN", "program": "dft", "energy_above_hull_meV_per_atom": 32, "magnetic_order": "antiferromagnetic"}, "notes_on_the_results": {"notes": ["At Sn the calculation gives a contact hyperfine field of size 2.1 T.", "By Löwdin's projections, Sn's valence shell holds 1.38 s and 3.32 p electrons, of which the p orbital along the axis of Vzz holds 1.08 electrons, and the two across it 1.12 each on average. These counts move charge from anions to cations, so they compare only between sites with like neighbours, and to about 0.03 electron. In our tests an imbalance of under 0.2 electron followed the gradient poorly. In a few test crystals an s electron was worth about +3.6 mm/s of shift, and a p electron −0.4.", "The remaining notes are on the crystal's structure and ground state.", "In its magnetic order, a distortion strains the crystal by up to 0.4% and shifts atoms by up to 0.02 Å, which is averaged out in the structure that is given."]}, "run_times": {"this_property": ["r²SCAN single point with electric field gradients, 2 runs (14 atoms, spin-polarised): 1.7 min (384 k-points) and 2.8 min (864 k-points) on 16 vCPUs (AMD EPYC).", "r²SCAN single point (14 atoms, 384 k-points, spin-polarised): 1.8 min on 16 vCPUs (AMD EPYC).", "Together these used 1.7 vCPU-hours."]}}